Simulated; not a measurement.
{"formula": "PtSi3As2", "space_group": "P1", "property": "a calculation that gave no result", "of": {"calculation": "a switching path"}, "method": {"name": "a switching path, for the crystal as relaxed in r²SCAN", "program": "The DFT code for the ground state"}, "structure": {"cell": {"a": 4.981, "b": 5.672, "c": 8.334, "alpha": 91.86, "beta": 93.25, "gamma": 108.06}, "sites": [["Pt", "1a", 0, 0, 0], ["Pt", "1a", 0.1417, 0.277, 0.428], ["Si", "1a", 0.1945, 0.7468, 0.8361], ["Si", "1a", 0.3239, 0.0518, 0.2341], ["Si", "1a", 0.4845, 0.312, 0.6563], ["Si", "1a", 0.7251, 0.6182, 0.102], ["Si", "1a", 0.8125, 0.2491, 0.1872], ["Si", "1a", 0.8188, 0.9044, 0.5021], ["As", "1a", 0.3373, 0.4081, 0.9124], ["As", "1a", 0.4394, 0.6853, 0.3144], ["As", "1a", 0.6402, 0.9866, 0.7515], ["As", "1a", 0.9402, 0.5613, 0.5942]], "relaxed_in": "r²SCAN", "starting_structure": "a calculated one from the Alexandria database"}, "ground_state": {"method": "r²SCAN", "program": "dft", "energy_above_hull_meV_per_atom": 0, "magnetic_order": "none"}, "notes_on_the_results": {"notes": ["The polarisation would be the change from a reference, a non-polar structure halfway to the reversed crystal, and each one that DFT was given couldn't be relaxed, or changed too far as it relaxed. The search found only far references, which take a large shear, or a shift of over 1.2 Å for some atom or 0.56 Å as a root mean square. A real crystal may well not switch by so long a route. Of three far references that were found, DFT was given only the two that a learned potential, PET-OMat, chose after relaxing each itself. No value here is the potential's.", "The remaining notes are on the crystal's structure and ground state.", "At its size, the gap in r²SCAN is typically 20 to 40% too narrow, by our tests, and can be under half the real one."]}, "run_times": {"this_calculation": ["The learned potential PET-OMat, screening of polarisation-switching paths (12 atoms, 3 paths): 17 s on 4 vCPUs (Intel Xeon).", "r²SCAN relaxation, 6 runs (12 atoms): from 33 s (216 k-points, 11 steps) to 57 s (400 k-points, 8 steps) on 16 vCPUs (AMD EPYC), summing to 4.5 min.", "r²SCAN single point, 2 runs (12 atoms): 20 s (400 k-points) and 25 s (480 k-points) on 16 vCPUs.", "Together these used 85 vCPU-minutes."]}}